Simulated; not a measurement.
{"title": "On HfF₄(100), one Hf atom takes 1 THF", "sort": "ligand addition", "process": "A model of a step in thermal atomic layer etching. Materials and reagents are varied systematically, so this pair needn't be a known or workable etch.", "surface": "HfF₄(100). The reacting atom is one of the top Hf atoms, chosen for its low coordination. It starts with 6 F as neighbours, of which 1 F is terminal.", "notation": "Each energy is that of its equation's right side less the left, so it's negative where energy is released. What isn't in square brackets is a gas. THF is tetrahydrofuran.", "series": [{"series": "On fluorides and fluorinated surfaces, a metal atom takes 1 THF", "what_changes": "the surface", "here": "HfF₄(100)"}, {"series": "On HfF₄(100), one Hf atom takes 1 of a neutral base", "what_changes": "the ligand", "here": "THF"}, {"series": "On HfF₄(100), one Hf atom takes one THF after another", "what_changes": "their number", "here": 1}], "method": {"slab": "The slab was cut from the crystal, at r²SCAN+rVV10's lattice, as a stoichiometric and nonpolar one whose ending the learned potential PET-MAD chose. Both its sides were relaxed in r²SCAN+rVV10 before its lowest atoms were held. For this record DFT relaxed all but the 54 held atoms of the slab's 160 (Hf₃₂F₁₂₈), in a periodic cell of 12.51 by 12.51 Å at 104° (1.52 nm²) that is 32.5 Å high.", "dft": "Plane-wave PAW DFT in our DFT code, with a cutoff of 570 eV (around which the plane waves fade out), the Γ point alone, Gaussian smearing of 0.02 eV and a dipole correction. Each gas is one molecule in a box, at the same cutoff. Structures were converged on r²SCAN+rVV10's own forces, to 0.03 eV/Å unless a doubt says otherwise, by our optimiser, in which a learned potential only chooses the next point. Each energy is then a single point with a search for lower electronic states, magnetic ones included. The values in HSE06-D3(BJ), rev-vdW-DF2, RPBE and ωB97M-V are such single points on r²SCAN+rVV10's structures, and not those methods' own minima or saddles. RPBE has no dispersion term, so can put a state that dispersion binds, as it does a large adsorbed molecule, far too high.", "search": "Each changed surface was searched with the potential PET-MAD-S 1.6, learned from r²SCAN without spin, with D3(BJ) added, in 144 to 480 relaxations from random starts, short hot dynamics, ligands placed anew and hops of anions. Only forms in which every ligand is whole and bonded to the reacting atom, and no other metal atom has moved by over 1.6 Å, were counted. Those counts include a deeper search, from new starts and with more moves of anions, for the surface without its Hf atom and 4 F. The vacancy was also searched without the limit on moves, which gained 0.1 eV at most. Molecules' shapes and spins were searched with the learned potential OrbMol-v2. DFT relaxed the lowest one or few of each, and its own lowest is given. A lower form may exist.", "crystal": "The bulk crystal is HfF₄ in the space group C2/c, relaxed in r²SCAN+rVV10, with a 3×3×4 mesh of k-points."}, "known_errors": ["This sort of step hasn't been checked against measurements on surfaces.", "A search with twice the effort and another seed led DFT to a form of one of the changed surfaces over 0.1 eV lower in 11 of 46 repeated cases (by up to 1.33 eV). Those repeats were made without any deeper search. On halides, slabs with 1.5 to 2.1 times the atoms changed 12 cases' energies by 0.076 eV on average (2.1% of their mean size), and by at most 0.22. VASP, on the same structures and where it found the same total moments, changed 26 cases' energies by 0.035 eV on average (1.3% of their mean size), and by at most 0.18. A finer k-mesh changed 24 cases' energies by 0.007 eV on average (0.2% of their mean size), and by at most 0.08.", "With two or more ligands on the atom, one search alone can miss a far lower form. ", "Molecules and crystals passed our check of the changes between like cases, against measured or tabulated enthalpies, which include the vibrations that these energies lack. r²SCAN+rVV10's mean errors, with their shares of the enthalpies' mean size, were 0.17 eV (5%) for 19 sublimations of halides, 0.10 eV (9%) for 13 gaseous dimers and adducts, 0.31 eV (33%) for 9 gas reactions that each exchange two to four F for Cl (half of it from InF₃ alone) and 0.33 eV (35%) for 4 reactions that form gaseous acetylacetonates. In the first two groups its values mostly lie above the enthalpies. On r²SCAN+rVV10's structures the four shares were 4, 8, 50 and 52% in HSE06-D3(BJ); 11, 10, 39 and 46% in rev-vdW-DF2; 43, 42, 41 and 53% in RPBE; 4, 5, 35 and 24% in ωB97M-V.", "Energies are electronic ones, extrapolated to no smearing, with no zero-point, thermal or entropy terms and no spin–orbit coupling. They hold for this slab and coverage, and the slab's size wasn't varied for this case.", "These are differences between minima. No barrier was calculated, nor any decomposition of the ligands, and each gas is the one written molecule, though some would condense or form larger ones."], "values": [{"quantity": "energy to take up the last ligand", "definition": "[the starting surface] + THF → [the surface with 1 THF on its Hf atom]", "eV": {"r²SCAN+rVV10": -1.79, "HSE06-D3(BJ)": -1.6, "rev-vdW-DF2": -1.48, "RPBE": -0.34, "ωB97M-V": -1.8}, "agreement": "The 4 methods with dispersion agree on the sign, and span 0.32 eV, or 18% of r²SCAN+rVV10's value. RPBE, without dispersion, has the same sign as r²SCAN+rVV10."}, {"quantity": "energy for the atom to leave with its ligands", "definition": "[the surface with 1 THF on its Hf atom] → [the surface without its Hf atom and 4 F] + HfF₄(THF)", "eV": {"r²SCAN+rVV10": 4.33, "HSE06-D3(BJ)": 3.85, "rev-vdW-DF2": 3.24, "RPBE": 0.63, "ωB97M-V": 4.4}, "agreement": "The 4 methods with dispersion agree on the sign, and span 1.16 eV, or 27% of r²SCAN+rVV10's value. RPBE, without dispersion, has the same sign as r²SCAN+rVV10."}, {"quantity": "energy for the atom to leave as its plain halide", "definition": "[the starting surface] → [the surface without its Hf atom and 4 F] + HfF₄", "eV": {"r²SCAN+rVV10": 3.65, "HSE06-D3(BJ)": 3.23, "rev-vdW-DF2": 2.69, "RPBE": 0.81, "ωB97M-V": 3.69}, "agreement": "The 4 methods with dispersion agree on the sign, and span 1.00 eV, or 27% of r²SCAN+rVV10's value. RPBE, without dispersion, has the same sign as r²SCAN+rVV10."}, {"quantity": "energy of the whole removal from this site", "definition": "[the starting surface] + THF → [the surface without its Hf atom and 4 F] + HfF₄(THF)", "eV": {"r²SCAN+rVV10": 2.54, "HSE06-D3(BJ)": 2.26, "rev-vdW-DF2": 1.76, "RPBE": 0.29, "ωB97M-V": 2.59}, "agreement": "The 4 methods with dispersion agree on the sign, and span 0.83 eV, or 33% of r²SCAN+rVV10's value. RPBE, without dispersion, has the same sign as r²SCAN+rVV10."}, {"quantity": "energy of the whole removal from the bulk crystal", "definition": "[one Hf atom's share of the bulk crystal] + THF → HfF₄(THF)", "eV": {"r²SCAN+rVV10": 1.62, "HSE06-D3(BJ)": 1.41, "rev-vdW-DF2": 1.05, "RPBE": -0.03, "ωB97M-V": 1.68}, "agreement": "The 4 methods with dispersion agree on the sign, and span 0.63 eV, or 39% of r²SCAN+rVV10's value."}], "states": {"about": "All of these are r²SCAN+rVV10's, unless a key names another method. An atom's number is its place in the cell, and a bonded neighbour is any atom within about 1.3 times the sum of the covalent radii. A slab's gap and edges are those of the whole thin slab at its k-points, surface states and underside included, so they aren't the material's own. Where a molecule has no bound empty level, its LUMO is a state of its box. The dipole is the whole cell's, and is positive where its positive end is on top. Numbers differ from state to state. Positions are those of the reacting atom, its ligands and their bonded neighbours, or of the atoms around a vacancy, with the vacuum along +z.", "each": [{"state": "the starting surface", "formula": "Hf₃₂F₁₂₈", "bonded_neighbours_Å": {"Hf30": "F148 1.87, F128 2.01, F134 2.02, F117 2.02, F139 2.04, F109 2.11"}, "bonds_that_tie_it_to_the_surface_Å": {"Hf30": [2.01, 2.02, 2.02, 2.04, 2.11]}, "bader_charges_e": {"Hf30": 2.91}, "gap_eV": {"r²SCAN+rVV10": 6.05, "HSE06-D3(BJ)": 7.61}, "band_edges_from_the_vacuum_eV": {"r²SCAN+rVV10": {"highest_filled": -10.83, "lowest_empty": -4.78}, "HSE06-D3(BJ)": {"highest_filled": -11.99, "lowest_empty": -4.38}}, "dipole_e_Å": 0.0, "positions_Å": "Hf30 4.20 6.51 17.83; F109 5.38 6.00 16.17; F117 4.10 4.52 18.15; F128 5.95 7.34 18.35; F134 3.69 8.34 17.14; F139 2.76 6.08 16.46; F148 3.32 6.80 19.46"}, {"state": "the surface with 1 THF on its Hf atom", "formula": "Hf₃₂C₄H₈OF₁₂₈", "other_starts_relaxed_by_dft_lie_higher_by_eV": [0.02, 0.07, 0.28], "bonded_neighbours_Å": {"Hf30": "F148 1.88, F134 2.07, F128 2.07, F117 2.07, F139 2.10, F109 2.12, O161 2.19"}, "bonds_that_tie_it_to_the_surface_Å": {"Hf30": [2.07, 2.07, 2.07, 2.1, 2.12]}, "ligands'_bonds_to_metal_atoms_Å": ["THF: O161–Hf30 2.19"], "rise_from_its_starting_place_Å": 0.09, "bader_charges_e": {"Hf30": 2.91, "O161": -1.11, "sum over the ligands": 0.13}, "gap_eV": {"r²SCAN+rVV10": 4.36, "HSE06-D3(BJ)": 5.68}, "band_edges_from_the_vacuum_eV": {"r²SCAN+rVV10": {"highest_filled": -8.16, "lowest_empty": -3.8}, "HSE06-D3(BJ)": {"highest_filled": -9.06, "lowest_empty": -3.39}}, "dipole_e_Å": 0.83, "positions_Å": "Hf30 4.21 6.52 17.92; F109 5.44 5.94 16.29; F117 3.91 4.47 18.05; F128 5.83 7.78 18.14; F134 3.63 8.31 17.08; F139 2.83 6.05 16.40; F148 2.84 6.84 19.17; O161 5.32 5.83 19.68; C162 4.65 5.20 20.84; C163 5.59 4.08 21.26; C164 6.96 4.62 20.86; C165 6.67 5.27 19.53; H166 4.55 5.99 21.59; H167 3.67 4.86 20.53; H168 5.51 3.88 22.33; H169 5.36 3.17 20.71; H170 7.71 3.83 20.76; H171 7.32 5.37 21.57; H172 6.64 4.54 18.72; H173 7.34 6.10 19.29"}, {"state": "THF", "formula": "C₄H₈O", "bader_charges_e": {"O1": -1.09}}, {"state": "the surface without its Hf atom and 4 F", "formula": "Hf₃₁F₁₂₄", "other_starts_relaxed_by_dft_lie_higher_by_eV": [0.05, 0.13, 0.31], "bonded_neighbours_Å": {"F136": "Hf30 1.91", "F115": "Hf24 1.88", "Hf21": "F126 1.88, F138 1.89, F108 2.01, F109 2.11, F125 2.13, F112 2.14", "Hf24": "F115 1.88, F140 1.89, F141 2.03, F116 2.07, F121 2.11, F130 2.13", "Hf29": "F143 1.86, F129 2.03, F123 2.05, F128 2.06, F127 2.06, F137 2.08", "Hf22": "F52 2.02, F50 2.03, F112 2.04, F53 2.04, F45 2.08, F118 2.08, F111 2.09", "F126": "Hf21 1.88", "Hf25": "F139 1.88, F131 1.91, F122 2.13, F141 2.14, F117 2.15, F114 2.16, F108 2.20"}, "gap_eV": {"r²SCAN+rVV10": 5.8, "HSE06-D3(BJ)": 7.39}, "dipole_e_Å": -0.1, "positions_Å": "Hf21 -1.84 -3.47 17.81; Hf22 -2.16 -6.42 15.01; Hf24 2.93 2.53 17.92; Hf25 -0.41 0.39 17.89; Hf29 2.57 10.26 16.90; F115 2.97 4.06 19.01; F126 -1.27 -4.56 19.22; F136 2.88 6.15 16.21"}, {"state": "HfF₄(THF)", "formula": "HfC₄H₈OF₄", "bonded_neighbours_Å": {"Hf1": "F2 1.90, F5 1.91, F3 1.91, F4 1.91, O6 2.28"}, "bader_charges_e": {"Hf1": 2.8, "F2": -0.71, "F3": -0.72, "F4": -0.72, "F5": -0.72, "O6": -1.12}, "homo_lumo_gap_eV": {"r²SCAN+rVV10": 7.14, "HSE06-D3(BJ)": 7.75}, "positions_Å": "Hf1 11.75 7.77 7.19; F2 13.53 7.60 6.53; F3 11.07 6.05 6.71; F4 12.15 8.21 9.01; F5 11.14 9.21 6.10; O6 9.65 7.92 8.06; C7 8.50 7.55 7.24; C8 7.38 8.48 7.68; C9 7.75 8.78 9.14; C10 9.26 8.91 9.05; H11 8.28 6.50 7.46; H12 8.77 7.65 6.20; H13 7.41 9.40 7.10; H14 6.40 8.03 7.57; H15 7.28 9.68 9.53; H16 7.48 7.93 9.78; H17 9.56 9.90 8.69; H18 9.80 8.68 9.96"}, {"state": "HfF₄", "formula": "HfF₄", "bonded_neighbours_Å": {"Hf1": "F5 1.89, F2 1.89, F4 1.89, F3 1.89"}, "bader_charges_e": {"Hf1": 2.78, "F5": -0.69}}]}, "run_times": ["r²SCAN+rVV10 relaxation in our DFT code, with the learned potential PET-MAD choosing the steps, 13 runs (155 to 173 atoms): 59 to 397 s each on 16 vCPUs (AMD EPYC, Intel Xeon).", "r²SCAN+rVV10 single point in our DFT code, with a search for lower electronic states, 13 runs (155 to 173 atoms): 144 to 467 s each on 16 vCPUs (AMD EPYC, Intel Xeon).", "search for low forms with the learned potential PET-MAD and D3(BJ), 3 runs (155 to 173 atoms): 2,239 to 5,680 s each on 16 vCPUs (AMD EPYC, Intel Xeon).", "search for low forms with the learned potential PET-MAD and D3(BJ), 3 runs (155 to 160 atoms): 2,916 to 3,122 s each on 32 vCPUs (AMD EPYC).", "rev-vdW-DF2 single point in our DFT code, with a search for lower electronic states, 4 runs (155 to 173 atoms): 68 to 104 s each on 16 vCPUs (AMD EPYC).", "RPBE single point in our DFT code, with a search for lower electronic states, 4 runs (155 to 173 atoms): 55 to 310 s each on 16 vCPUs (AMD EPYC, Intel Xeon).", "HSE06-D3(BJ) single point in our DFT code, with a search for lower electronic states, 2 runs (155 to 160 atoms): 26 to 29 s each on one H200.", "ωB97M-V single point in our DFT code, with a search for lower electronic states, 2 runs (155 to 160 atoms): 72 to 75 s each on one H200.", "HSE06-D3(BJ) single point in our DFT code, with a search for lower electronic states, 2 runs (155 to 173 atoms): 26 to 28 s each on one H100.", "ωB97M-V single point in our DFT code, with a search for lower electronic states, 2 runs (155 to 173 atoms): 77 to 92 s each on one H100.", "search for a molecule's low forms with the learned potential OrbMol-v2, 3 runs (5 to 18 atoms): 16 to 85 s each on 8 vCPUs (AMD EPYC, Intel Xeon).", "r²SCAN+rVV10 relaxation of a molecule in our DFT code, with the learned potential OrbMol-v2 choosing the steps, 3 runs (5 to 18 atoms): 16 to 36 s each on 16 vCPUs (AMD EPYC).", "r²SCAN+rVV10 single point of a molecule in our DFT code, with a search for lower electronic states, 2 runs (5 to 13 atoms): 41 to 57 s each on 8 vCPUs (AMD EPYC).", "rev-vdW-DF2 single point of a molecule in our DFT code, with a search for lower electronic states, 2 runs (5 to 13 atoms): 22 to 26 s each on 8 vCPUs (AMD EPYC).", "RPBE single point of a molecule in our DFT code, with a search for lower electronic states, 2 runs (5 to 13 atoms): 11 to 13 s each on 8 vCPUs (AMD EPYC).", "HSE06-D3(BJ) single point of a molecule in our DFT code, with a search for lower electronic states (13 atoms): 38 s on 8 vCPUs (AMD EPYC).", "a run of our DFT code that needed more memory (13 atoms): 41 s on 8 vCPUs (AMD EPYC).", "ωB97M-V single point of a molecule in our DFT code, with a search for lower electronic states (13 atoms): 18 s on one H200.", "r²SCAN+rVV10 single point of a molecule in our DFT code, with a search for lower electronic states (18 atoms): 50 s on 16 vCPUs (AMD EPYC).", "rev-vdW-DF2 single point of a molecule in our DFT code, with a search for lower electronic states (18 atoms): 65 s on 16 vCPUs (Intel Xeon).", "RPBE single point of a molecule in our DFT code, with a search for lower electronic states (18 atoms): 31 s on 16 vCPUs (Intel Xeon).", "HSE06-D3(BJ) single point of a molecule in our DFT code, with a search for lower electronic states (18 atoms): 12 s on one H100.", "ωB97M-V single point of a molecule in our DFT code, with a search for lower electronic states, 2 runs (5 to 18 atoms): 17 to 23 s each on one H100.", "HSE06-D3(BJ) single point of a molecule in our DFT code, with a search for lower electronic states (5 atoms): 11 s on one H200.", "r²SCAN+rVV10 single point of the bulk crystal in our DFT code, with a search for lower electronic states (30 atoms): 32 s on 16 vCPUs (AMD EPYC).", "rev-vdW-DF2 single point of the bulk crystal in our DFT code, with a search for lower electronic states (30 atoms): 13 s on 16 vCPUs (AMD EPYC).", "RPBE single point of the bulk crystal in our DFT code, with a search for lower electronic states (30 atoms): 12 s on 16 vCPUs (AMD EPYC).", "HSE06-D3(BJ) single point of the bulk crystal in our DFT code, with a search for lower electronic states (30 atoms): 26 s on one H200.", "ωB97M-V single point of the bulk crystal in our DFT code, with a search for lower electronic states (30 atoms): 43 s on one H200."]}